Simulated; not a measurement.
{"formula": "La2FeIr3P4", "space_group": "P-4m2", "property": "magnetic ordering temperature, exchange couplings and magnons", "method": {"name": "r²SCAN linear response, with a classical Monte Carlo", "program": "The DFT code and UppASD 6.0.2"}, "notes": ["The spins are turned slightly, with all the electrons free to relax, and the energy is mapped on E = −Σ J e·e over pairs of unit vectors, so a positive J favours parallel spins.", "The response is on a k-mesh of 432 points, with 212 empty bands and a smearing of 0.1 eV.", "The model leaves out anisotropy, which can hold a collinear order against a small gain.", "The Curie–Weiss temperature is much rougher than an ordering temperature, and can have the wrong sign where couplings compete.", "A coupling's neighbours are the number of such pairs that an atom of its first site has, on average.", "The values leave out spin–orbit coupling.", "The remaining notes are on the crystal's structure and ground state.", "r²SCAN puts the magnetic metals Cr, Fe and Co too low in energy beside many of their compounds, so one that has been made can seem unstable, most of all where that element is among its competing phases.", "r²SCAN can give a metal moments that are too large, or that the real one lacks, and can choose the wrong order."], "caution": "Some of these results are doubtful; see the notes after them.", "structure": {"cell": {"a": 4.235, "c": 9.499}, "sites": [["La", "2g", 0, 0.5, 0.2582], ["Fe", "1a", 0, 0, 0], ["Ir", "1b", 0.5, 0.5, 0], ["Ir", "2g", 0, 0.5, 0.6103], ["P", "1c", 0.5, 0.5, 0.5], ["P", "1d", 0, 0, 0.5], ["P", "2g", 0, 0.5, 0.8715]], "relaxed_in": "r²SCAN", "starting_structure": "a calculated one from the Alexandria database"}, "values": {"neel_temperature_K": null, "mean_field_temperature_K": null, "curie_weiss_temperature_K": -508, "model_keeps_the_order": false, "magnon_bandwidth_meV": null, "mean_spins_with_what_they_induce_μB": {"Fe": 2.67}, "chief_couplings": [{"pair": "Fe–Fe", "distance_Å": 4.24, "neighbours": 4, "spins": "opposed", "J_meV": -32.4}, {"pair": "Fe–Fe", "distance_Å": 5.99, "neighbours": 4, "spins": "parallel", "J_meV": 2.7}, {"pair": "Fe–Fe", "distance_Å": 8.47, "neighbours": 4, "spins": "parallel", "J_meV": -3.1}, {"pair": "Fe–Fe", "distance_Å": 11.23, "neighbours": 8, "spins": "opposed", "J_meV": 1.0}]}, "ground_state": {"method": "r²SCAN", "program": "dft", "energy_above_hull_meV_per_atom": 31, "magnetic_order": "antiferromagnetic"}, "notes_on_the_results": {"notes": ["In this calculation it is a metal.", "All of one atom's couplings add up to: Fe +129 meV. In such a sum each counts as positive where it favours this order. The model fades them out between 7 and 14 Å, and each sum is of the faded ones, though the chief couplings are given whole. In the model, parallel spins lie 130 meV per spin above this order, with the structure held.", "Cooled in UppASD, the model ends in another collinear order, 3.9 meV per spin below this order. That gain is 5.7% of the cooled state's energy. In that state the Fe–Fe pairs at 10.40 Å that are parallel in this order have a mean cosine of −1.00, and the Fe–Fe pairs at 11.23 Å that are opposed in this order have a mean cosine of +1.00.", "In a classical Monte Carlo (UppASD) the cooled state orders at 306 K, against 530 K in mean field. Since that state isn't the collinear order that was calculated, neither of its temperatures is given as a value."]}, "run_times": {"this_property": ["r²SCAN single point (20 atoms, 75 k-points, spin-polarised, light settings): 24 s on 4 vCPUs (AMD EPYC).", "r²SCAN single point with exchange couplings (20 atoms, 432 k-points, spin-polarised): 20 min on 32 vCPUs (AMD EPYC).", "UppASD, classical Heisenberg Monte Carlo temperature scan with the model's ground state (2 spins and 78 couplings per cell, supercells of some thousands of spins): 37 s on 16 vCPUs (AMD EPYC).", "Together these used 11 vCPU-hours."]}}